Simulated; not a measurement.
{"material": "Pd(111) on TiN(110) (rock salt structure)", "family": "metal films on conducting carbides and nitrides", "design": {"metal": "Pd(111)", "substrate": "TiN(110)"}, "interface": "Pd(111) on TiN(110) (rock salt structure)", "metal_structure": "fcc", "model": "A clean film on a clean face, at 0 K. It is strained to a common cell with at least six of its atoms to a layer, and never to a smaller one or a multiple of that, even where the two lattices match, so it usually meets the face at many different sites. The work of adhesion is the work to part them, or twice the metal's surface energy if that is less. The contact angle follows from it by the Young–Dupré equation.", "method": "r²SCAN+rVV10 with PAW at 450 eV, in the DFT code. The learned potential PET-MAD searched for the face's reconstruction and the film's placing, and DFT relaxed the lowest that it found, with the ceramic's lower half held and the film's outer layers rigid. There is no dipole correction. Each material's crystal and surface energy, and an insulator's band edges, were calculated once beforehand, and aren't among this design's timed runs.", "check_against_measurements": {"summary": "The work of adhesion was compared with published wetting, mostly read at second hand (Samsonov 1980, Xiao 1996, Nicholas 1998, Frage 2002, and others). Nearly all is of liquid drops, whose works were divided by 0.78, the median ratio of the liquids' measured tensions to the calculated surface energies. Only six pairs on these crystals were scored, too few for a verdict. Changes between Ag, Cu, Co and Ni on TiN were 0.89 J/m² off, against 1.68 for predicting none. The one change of substrate was 2.7 J/m² off, against a single doubtful angle for Co on ZrN, so the least change is supported only for a change of metal. On TiN and TiC, Ag, Cu, Co and Sn came out 0.5 to 1.2 J/m² too high. Pairs that reacted in the laboratory or were disputed were left out, though some are allowed here, such as Co on TiC. The angle was not scored, and the height is unchecked. Those six are all on the rock salt structure. Two that were found later, Cu on Mo₂C and Ag on Ti₂SnC, were missed by 0.1 and 0.2 J/m². The second was calculated to wet fully, so its value is just twice silver's surface energy. The other structures are unchecked, as are films of Sb, Bi and compounds.", "properties": {"work of adhesion": {"bar": "missed, with an error in a change of 1.30 J/m² where at most 0.45 was allowed, on 4 independent changes where 8 were needed", "least_change_taken_as_resolved": "1.5 J/m²"}}}, "work_of_adhesion_J_per_m2": 3.69, "work_to_part_J_per_m2": 3.69, "work_to_part_before_sides_relax_J_per_m2": 4.03, "work_to_part_by_PET_MAD_J_per_m2": 3.36, "contact_angle_degrees": 17, "metal_surface_energy_J_per_m2": 1.89, "ceramic_surface_energy_mean_of_both_faces_J_per_m2": 3.23, "first_layer_above_highest_ceramic_atom_angstrom": 2.06, "first_layer_to_nearest_ceramic_atom": {"Pd–Ti": {"least_angstrom": 2.48, "mean_angstrom": 2.6}, "Pd–N": {"least_angstrom": 2.11, "mean_angstrom": 2.62}}, "area_angstrom2": 88.4, "film_principal_strains": [0.0332, 0.0032], "angle_as_laid_between_film_shortest_in_plane_bond_and_face_shortest_repeat_degrees": 6.7, "k_mesh": [4, 2, 1], "structure_relaxed_by_PET_MAD": {"cell_angstrom": [[-5.975, 4.225, 0.0], [-8.963, -8.45, 0.0], [0.0, 0.0, 27.238]], "elements": ["Ti", "Ti", "Ti", "Ti", "Ti", "Ti", "Ti", "N", "N", "N", "N", "N", "N", "N", "Ti", "Ti", "Ti", "Ti", "Ti", "Ti", "Ti", "N", "N", "N", "N", "N", "N", "N", "Ti", "Ti", "Ti", "Ti", "Ti", "Ti", "Ti", "N", "N", "N", "N", "N", "N", "N", "Ti", "Ti", "Ti", "Ti", "Ti", "Ti", "Ti", "N", "N", "N", "N", "N", "N", "N", "Ti", "Ti", "Ti", "Ti", "Ti", "Ti", "Ti", "N", "N", "N", "N", "N", "N", "N", "Ti", "Ti", "Ti", "Ti", "Ti", "Ti", "Ti", "N", "N", "N", "N", "N", "N", "N", "Pd", "Pd", "Pd", "Pd", "Pd", "Pd", "Pd", "Pd", "Pd", "Pd", "Pd", "Pd", "Pd", "Pd", "Pd", "Pd", "Pd", "Pd", "Pd", "Pd", "Pd", "Pd", "Pd", "Pd", "Pd", "Pd", "Pd", "Pd", "Pd", "Pd", "Pd", "Pd", "Pd", "Pd", "Pd", "Pd", "Pd", "Pd", "Pd", "Pd", "Pd", "Pd", "Pd", "Pd", "Pd", "Pd", "Pd", "Pd", "Pd", "Pd", "Pd", "Pd"], "positions_angstrom": [[-10.457, -2.113, 5.639], [-7.469, -2.113, 5.639], [-7.469, 2.112, 5.639], [-4.482, -2.113, 5.639], [-4.482, 2.112, 5.639], [-10.457, -6.338, 5.639], [-7.469, -6.338, 5.639], [-10.457, -4.224, 5.5], [-7.469, -4.224, 5.5], [-7.469, 0.001, 5.5], [-4.482, -4.224, 5.5], [-4.482, 0.001, 5.5], [-1.494, 0.001, 5.5], [-13.445, -4.224, 5.5], [-11.951, -4.225, 6.86], [-8.964, -4.225, 6.86], [-8.964, -0.0, 6.86], [-5.976, -4.225, 6.86], [-5.976, -0.0, 6.86], [-2.988, -0.0, 6.86], [-0.001, -0.0, 6.86], [-11.951, -2.113, 6.949], [-8.963, -2.113, 6.949], [-2.988, -2.113, 6.949], [-5.975, -2.113, 6.949], [-5.975, 2.112, 6.949], [-2.988, 2.112, 6.949], [-8.963, -6.338, 6.949], [-10.457, -2.112, 8.447], [-7.469, -2.112, 8.447], [-7.469, 2.113, 8.447], [-4.482, -2.112, 8.447], [-4.482, 2.113, 8.447], [-10.457, -6.338, 8.447], [-7.469, -6.338, 8.447], [-10.457, -4.225, 8.447], [-7.469, -4.225, 8.447], [-7.469, 0.0, 8.447], [-4.482, -4.225, 8.447], [-4.482, -0.0, 8.447], [-1.494, -0.0, 8.447], [-13.444, -4.225, 8.447], [-11.95, -4.23, 9.947], [-8.959, -4.231, 9.951], [-8.968, 0.004, 9.95], [-5.974, -4.227, 9.95], [-5.985, 0.008, 9.952], [-2.996, 0.006, 9.949], [-0.004, 0.001, 9.943], [-11.945, -2.116, 9.939], [-8.958, -2.115, 9.937], [-2.993, -2.109, 9.943], [-5.976, -2.111, 9.939], [-5.979, 2.116, 9.95], [-2.989, 2.113, 9.952], [-8.963, -6.341, 9.949], [-10.445, -2.117, 11.476], [-7.468, -2.116, 11.479], [-7.494, 2.114, 11.503], [-4.495, -2.114, 11.49], [-4.497, 2.114, 11.524], [-10.456, -6.338, 11.522], [-7.455, -6.34, 11.489], [-10.435, -4.238, 11.491], [-7.454, -4.235, 11.481], [-7.485, 0.003, 11.484], [-10.457, -0.004, 11.478], [-4.508, 0.008, 11.495], [-1.514, 0.004, 11.498], [-13.437, -4.231, 11.496], [-11.916, -4.224, 12.9], [-8.93, -4.229, 12.928], [-8.976, -0.021, 12.928], [-5.965, -4.238, 12.926], [-6.014, -0.008, 12.939], [-3.034, 0.002, 12.916], [-5.986, 4.227, 12.873], [-11.916, -2.128, 12.832], [-8.951, -2.12, 12.826], [-3.02, -2.095, 12.838], [-5.986, -2.108, 12.829], [-6.018, 2.141, 12.844], [-11.957, -6.332, 12.831], [-8.922, -6.36, 12.843], [-17.029, -3.258, 15.019], [-19.739, -3.645, 15.052], [-13.287, -0.244, 15.069], [-16.065, -0.553, 15.069], [-18.736, -0.968, 15.028], [-15.415, -5.632, 14.96], [-9.201, 2.519, 14.954], [-12.019, 2.261, 14.947], [-14.848, 2.012, 14.943], [-11.664, -2.481, 14.936], [-14.382, -2.802, 14.938], [-7.608, 0.286, 15.058], [-10.45, 0.026, 15.064], [-15.603, -3.974, 17.231], [-18.342, -4.311, 17.275], [-11.754, -0.988, 17.281], [-14.518, -1.32, 17.291], [-17.252, -1.671, 17.298], [-19.981, -2.022, 17.288], [-7.79, 1.891, 17.272], [-10.565, 1.594, 17.267], [-13.346, 1.302, 17.266], [-16.121, 0.994, 17.261], [-12.892, -3.586, 17.223], [-12.154, 3.835, 17.28], [-8.966, -0.684, 17.278], [-14.146, -4.608, 19.491], [-16.904, -4.933, 19.491], [-10.239, -1.683, 19.491], [-12.997, -2.008, 19.491], [-15.755, -2.333, 19.491], [-18.513, -2.658, 19.491], [-6.332, 1.242, 19.491], [-9.09, 0.917, 19.491], [-11.848, 0.592, 19.491], [-14.606, 0.267, 19.491], [-17.364, -0.058, 19.491], [-10.699, 3.192, 19.491], [-13.457, 2.867, 19.491], [-17.057, -3.308, 21.738], [-19.815, -3.633, 21.738], [-13.15, -0.383, 21.738], [-15.908, -0.708, 21.738], [-18.666, -1.033, 21.738], [-15.449, -5.583, 21.738], [-9.244, 2.542, 21.738], [-12.001, 2.217, 21.738], [-14.759, 1.892, 21.738], [-11.542, -2.658, 21.738], [-14.3, -2.983, 21.738], [-7.635, 0.267, 21.738], [-10.393, -0.058, 21.738]]}, "structure_relaxed_by_DFT": {"cell_angstrom": [[-5.975, 4.225, 0.0], [-8.963, -8.45, 0.0], [0.0, 0.0, 27.238]], "elements": ["Ti", "Ti", "Ti", "Ti", "Ti", "Ti", "Ti", "N", "N", "N", "N", "N", "N", "N", "Ti", "Ti", "Ti", "Ti", "Ti", "Ti", "Ti", "N", "N", "N", "N", "N", "N", "N", "Ti", "Ti", "Ti", "Ti", "Ti", "Ti", "Ti", "N", "N", "N", "N", "N", "N", "N", "Ti", "Ti", "Ti", "Ti", "Ti", "Ti", "Ti", "N", "N", "N", "N", "N", "N", "N", "Ti", "Ti", "Ti", "Ti", "Ti", "Ti", "Ti", "N", "N", "N", "N", "N", "N", "N", "Ti", "Ti", "Ti", "Ti", "Ti", "Ti", "Ti", "N", "N", "N", "N", "N", "N", "N", "Pd", "Pd", "Pd", "Pd", "Pd", "Pd", "Pd", "Pd", "Pd", "Pd", "Pd", "Pd", "Pd", "Pd", "Pd", "Pd", "Pd", "Pd", "Pd", "Pd", "Pd", "Pd", "Pd", "Pd", "Pd", "Pd", "Pd", "Pd", "Pd", "Pd", "Pd", "Pd", "Pd", "Pd", "Pd", "Pd", "Pd", "Pd", "Pd", "Pd", "Pd", "Pd", "Pd", "Pd", "Pd", "Pd", "Pd", "Pd", "Pd", "Pd", "Pd", "Pd"], "positions_angstrom": [[-10.457, -2.113, 5.639], [-7.469, -2.113, 5.639], [-7.469, 2.112, 5.639], [-4.482, -2.113, 5.639], [-4.482, 2.112, 5.639], [-10.457, -6.338, 5.639], [-7.469, -6.338, 5.639], [-10.457, -4.224, 5.5], [-7.469, -4.224, 5.5], [-7.469, 0.001, 5.5], [-4.482, -4.224, 5.5], [-4.482, 0.001, 5.5], [-1.494, 0.001, 5.5], [-13.445, -4.224, 5.5], [-11.951, -4.225, 6.86], [-8.964, -4.225, 6.86], [-8.964, -0.0, 6.86], [-5.976, -4.225, 6.86], [-5.976, -0.0, 6.86], [-2.988, -0.0, 6.86], [-0.001, -0.0, 6.86], [-11.951, -2.113, 6.949], [-8.963, -2.113, 6.949], [-2.988, -2.113, 6.949], [-5.975, -2.113, 6.949], [-5.975, 2.112, 6.949], [-2.988, 2.112, 6.949], [-8.963, -6.338, 6.949], [-10.457, -2.112, 8.447], [-7.469, -2.112, 8.447], [-7.469, 2.113, 8.447], [-4.482, -2.112, 8.447], [-4.482, 2.113, 8.447], [-10.457, -6.338, 8.447], [-7.469, -6.338, 8.447], [-10.457, -4.225, 8.447], [-7.469, -4.225, 8.447], [-7.469, 0.0, 8.447], [-4.482, -4.225, 8.447], [-4.482, 0.0, 8.447], [-1.494, 0.0, 8.447], [-13.444, -4.225, 8.447], [-11.949, -4.231, 9.971], [-8.96, -4.231, 9.973], [-8.965, 0.003, 9.973], [-5.972, -4.226, 9.973], [-5.978, 0.006, 9.974], [-2.99, 0.005, 9.971], [-0.0, -0.0, 9.967], [-11.944, -2.116, 9.938], [-8.959, -2.114, 9.936], [-2.994, -2.109, 9.939], [-5.978, -2.11, 9.937], [-5.98, 2.117, 9.942], [-2.988, 2.112, 9.943], [-8.957, -6.342, 9.942], [-10.437, -2.117, 11.479], [-7.467, -2.113, 11.48], [-7.489, 2.121, 11.493], [-4.498, -2.107, 11.483], [-4.488, 2.119, 11.504], [-10.453, -6.339, 11.503], [-7.451, -6.343, 11.491], [-10.44, -4.232, 11.472], [-7.456, -4.23, 11.466], [-7.482, 0.008, 11.468], [-10.456, 0.002, 11.464], [-4.5, 0.01, 11.472], [-1.504, 0.004, 11.474], [-13.438, -4.226, 11.477], [-11.922, -4.23, 12.9], [-8.934, -4.238, 12.909], [-8.974, 0.004, 12.92], [-5.963, -4.232, 12.919], [-6.004, 0.015, 12.916], [-3.02, 0.009, 12.898], [-5.98, 4.225, 12.886], [-11.92, -2.116, 12.822], [-8.951, -2.113, 12.82], [-3.017, -2.105, 12.824], [-5.986, -2.108, 12.821], [-6.005, 2.126, 12.827], [-11.948, -6.335, 12.803], [-8.931, -6.341, 12.826], [-17.036, -3.237, 14.987], [-19.75, -3.637, 15.039], [-13.292, -0.233, 15.055], [-16.074, -0.547, 15.056], [-18.763, -0.943, 15.027], [-15.446, -5.624, 14.943], [-9.217, 2.524, 14.928], [-12.019, 2.266, 14.929], [-14.845, 2.019, 14.924], [-11.657, -2.466, 14.91], [-14.376, -2.788, 14.908], [-7.617, 0.277, 15.049], [-10.456, 0.024, 15.052], [-15.601, -3.972, 17.19], [-18.339, -4.309, 17.234], [-11.754, -1.008, 17.257], [-14.521, -1.34, 17.262], [-17.259, -1.679, 17.266], [-19.986, -2.015, 17.262], [-7.79, 1.9, 17.246], [-10.559, 1.602, 17.242], [-13.338, 1.302, 17.241], [-16.111, 0.989, 17.231], [-12.888, -3.583, 17.199], [-12.153, 3.828, 17.251], [-8.967, -0.699, 17.256], [-14.15, -4.619, 19.447], [-16.908, -4.944, 19.447], [-10.243, -1.694, 19.447], [-13.001, -2.019, 19.447], [-15.759, -2.344, 19.447], [-18.517, -2.669, 19.447], [-6.336, 1.232, 19.447], [-9.094, 0.906, 19.447], [-11.852, 0.581, 19.447], [-14.61, 0.256, 19.447], [-17.368, -0.069, 19.447], [-10.703, 3.182, 19.447], [-13.461, 2.856, 19.447], [-17.061, -3.319, 21.694], [-19.819, -3.644, 21.694], [-13.154, -0.394, 21.694], [-15.912, -0.719, 21.694], [-18.67, -1.044, 21.694], [-15.452, -5.594, 21.694], [-9.248, 2.532, 21.694], [-12.005, 2.206, 21.694], [-14.763, 1.882, 21.694], [-11.546, -2.669, 21.694], [-14.304, -2.994, 21.694], [-7.639, 0.256, 21.694], [-10.397, -0.069, 21.694]]}, "run_times": ["search of a film's placings with PET-MAD (136 atoms): 63 s on 16 vCPUs (AMD EPYC).", "r²SCAN+rVV10 relaxation of a slab, 5 runs (52 to 136 atoms): 31 to 550 s each on 16 vCPUs (AMD EPYC, Intel Xeon)."]}